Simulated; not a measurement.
{"formula": "Cd2Ta2O7", "space_group": "Fd-3m", "property": "Seebeck coefficient against doping and temperature", "of": {"carriers": "holes"}, "method": {"name": "Boltzmann equation at a constant relaxation time, on HSE06's bands with spin–orbit coupling, as our own script fitted them to its levels and r²SCAN's", "program": "The DFT code and BoltzTraP2 26.3.1", "known_error": "In our only tests with gaps over 1 eV in r²SCAN, on three oxides and TiCoSb, whose gaps reach 2.2 eV, it fell short of all 14 measured coefficients, typically by a third."}, "notes": ["BoltzTraP2 interpolated the bands from 51 k-points that symmetry leaves distinct, and misses further points near the edges by about 3 meV.", "Each mass is that of one parabolic band with as many holes and the same conductivity or Seebeck coefficient.", "While one sign of carrier conducts, the coefficient depends on how the relaxation time changes with energy, and not on its length. The second set of values has scattering in proportion to the density of states, which in doped crystals missed measurements by more, nearly always falling short, and sometimes had the wrong sign.", "Doping only moves the Fermi level in the static crystal's bands, which is crude at 10²¹ per cm³. Phonon drag and polarons are left out, and whether the crystal can be so doped or so heated isn't calculated.", "The remaining notes are on the crystal's structure and ground state.", "The gap in r²SCAN is typically 20 to 30% too narrow, by our tests."], "caution": "Some of these results are doubtful; see the notes after them.", "structure": {"origin_choice": 2, "cell": {"a": 10.391}, "sites": [["Cd", "16c", 0, 0, 0], ["Ta", "16d", 0.5, 0.5, 0.5], ["O", "8a", 0.125, 0.125, 0.125], ["O", "48f", 0.4321, 0.125, 0.125]], "relaxed_in": "r²SCAN", "starting_structure": "a measured one from the Crystallography Open Database"}, "values": {"net_doping_per_cm3": [1e+18, 1e+19, 1e+20, 1e+21], "seebeck_coefficient_microvolt_per_K": {"300 K": [773, 574, 376, 175], "600 K": [814, 616, 417, 217], "900 K": [840, 642, 443, 244]}, "seebeck_coefficient_with_scattering_by_density_of_states_microvolt_per_K": {"300 K": [749, 551, 355, 166], "600 K": [804, 605, 407, 207], "900 K": [831, 632, 434, 234]}, "conductivity_over_relaxation_time_1e18_per_ohm_m_s": {"300 K": [0.013, 0.13, 1.3, 12], "600 K": [0.01, 0.1, 1.0, 9.9], "900 K": [0.0083, 0.083, 0.83, 8.0]}, "fermi_level_below_the_valence_band_top_eV": {"300 K": [-0.17, -0.11, -0.05, 0.02], "600 K": [-0.39, -0.27, -0.15, -0.02], "900 K": [-0.63, -0.45, -0.27, -0.08]}, "conductivity_mass_in_electron_masses": {"300 K": [2.2, 2.2, 2.2, 2.3], "600 K": [2.7, 2.7, 2.7, 2.9], "900 K": [3.4, 3.4, 3.4, 3.5]}, "seebeck_mass_in_electron_masses": {"300 K": [8.7, 8.7, 8.6, 7.7], "600 K": [6.0, 6.0, 6.0, 5.5], "900 K": [4.9, 4.9, 4.9, 4.6]}, "highest_power_factor_over_relaxation_time_1e10_W_per_m_K2_s": {"300 K": 38, "600 K": 46, "900 K": 47}, "doping_at_that_power_factor_per_cm3": {"300 K": 9e+20, "600 K": 1e+21, "900 K": 1e+21}, "seebeck_coefficient_at_that_power_factor_microvolt_per_K": {"300 K": 182, "600 K": 217, "900 K": 244}, "gap_of_these_bands_eV": 3.62}, "ground_state": {"method": "r²SCAN", "program": "dft", "energy_above_hull_meV_per_atom": 0, "magnetic_order": "none"}, "notes_on_the_results": {"notes": ["The bands are r²SCAN's, corrected by a fit to HSE06's own levels at 33 k-points. Near the edges the fit misses a point that is left out of it by about 2 meV, on average.", "The bands have a gap of 3.62 eV, against a gap of 2.63 eV in r²SCAN with spin–orbit coupling.", "Within 0.3 eV of their top, the valence bands have maxima at L (4 valleys), at L (4 valleys, 0.03 eV lower) and at a point near k = (0.72, 0, 0) (6 valleys, 0.20 eV lower). Here k is in the reciprocal axes of the conventional cell. Valleys with a barrier of under 15 meV between them count as one.", "The highest power factor is sought among the dopings of 10¹⁷ to 10²¹ per cm³ that give the coefficient the carriers' own sign, and leave the Fermi level within 0.5 eV of the gap. At 600 and 900 K it is still rising at one of those limits."]}, "run_times": {"this_property": ["r²SCAN+SOC single point with band energies, 4 runs (22 atoms, 3×3×3 k-mesh): from 10 s (bands at 10 k-points) to 60 s (bands at 63 k-points) on 16 vCPUs, summing to 92 s.", "Gaussian-process model of a hybrid's correction to the bands, 3 runs: 1 to 2 s each on 4 vCPUs (AMD EPYC), summing to 4 s.", "HSE06+SOC single point with band energies, 4 runs (22 atoms, 16 k-points, light settings): from 90 s (bands at 6 k-points) to 2.1 min (bands at 9 k-points) on 32 vCPUs (Intel Xeon), summing to 7.1 min.", "BoltzTraP2, band interpolation and Boltzmann transport (22 atoms, 17 bands, 51 irreducible k-points): 4 s on 4 vCPUs (AMD EPYC).", "BoltzTraP2, band interpolation and search for valleys (22 atoms, 17 bands, 51 irreducible k-points): 2 s on 4 vCPUs (AMD EPYC).", "Together these used 4.2 vCPU-hours."]}}